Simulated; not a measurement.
{"formula": "SrLaPd", "space_group": "C2/m", "property": "plasma frequency and Fermi velocity", "method": {"name": "r²SCAN", "program": "Our DFT code and BoltzTraP2 26.3.1", "known_error": "In our tests on 28 metals, its plasma frequencies missed the measured ones by 13% in the median and were mostly too high, most of all in the magnets Fe and FeSn, at 1.7 and 2.6 times the measured."}, "notes": ["BoltzTraP2 interpolated the bands from 1130 irreducible k-points. The sums over the Fermi surface are at 300 K, without spin–orbit coupling. The plasma frequency is Drude's, unscreened. All electrons are taken to have one mean free path λ, which isn't calculated. Correlations that make electrons heavier are left out.", "These are the figures of the magnetic order that is given, and can change much with that order."], "caution": "The crystal's structure or ground state is in some doubt; see the notes after the results.", "values": {"plasma_frequency_eV": 2.27, "rms_fermi_velocity_1e5_m_per_s": 3.06, "resistivity_times_mean_free_path_1e-16_ohm_m2": 30.9, "lowest_plasma_frequency_eV": 1.77, "highest_plasma_frequency_eV": 2.69, "resistivity_times_mean_free_path_along_best_axis_1e-16_ohm_m2": 22.7, "resistivity_times_mean_free_path_along_worst_axis_1e-16_ohm_m2": 46.0}, "structure": {"cell": {"a": 13.823, "b": 3.965, "c": 9.226, "beta": 126.47}, "sites": [["Sr", "4i", 0.1684, 0, 0.0786], ["La", "4i", 0.412, 0, 0.5875], ["Pd", "4i", 0.1099, 0, 0.6821]], "relaxed_in": "r²SCAN", "starting_structure": "a calculated one from the Alexandria database"}, "ground_state": {"method": "r²SCAN", "program": "our DFT code", "energy_above_hull_meV_per_atom": 80, "magnetic_order": "antiferromagnetic"}, "repeats": [{"of": "a sum over the Fermi surface", "report": ["Fermi surface at 300 K, on the structure that our DFT code relaxed, by BoltzTraP2 on VASP's bands in r²SCAN without spin–orbit coupling.", "The plasma frequency is 2.70 eV along b, 2.26 at 5° from the normal to the bc plane and 1.78 at 5° from c, with a root mean square of 2.28. The root-mean-square velocity is 3.07 × 10⁵ m/s. On its own k-mesh and at 300 K, this sum has 0.71 states per eV and atom at the Fermi level.", "With one mean free path for all electrons, the resistivity times that path is 22.7 × 10⁻¹⁶ Ω m² along b, 32.0 at 3° from the normal to the bc plane and 45.8 at 3° from c, with a harmonic mean of 30.9.", "Each run chooses its own uniform k-mesh, which here has 4,320 points, so part of any difference from another run may be the mesh's."], "run_times": {"this_calculation": ["BoltzTraP2, band interpolation and Boltzmann transport, 4 runs (12 atoms, 14 bands): from 3 s (64 irreducible k-points) to 10 s (1,130 irreducible k-points) on 4 vCPUs, summing to 19 s."]}}], "notes_on_the_results": {"notes": ["The plasma frequency is 2.69 eV along b, 2.26 at 5° from the normal to the bc plane and 1.77 at 5° from c, with a root mean square of 2.27. On their own k-mesh, these sums have 0.72 states per eV and atom at the Fermi level.", "The resistivity times λ is 22.7 × 10⁻¹⁶ Ω m² along b, 32.0 at 2° from the normal to the bc plane and 46.0 at 2° from c, with a harmonic mean of 30.9.", "The remaining notes are on the crystal's structure and ground state.", "Another structure of this formula, one from Alexandria in space group Cmcm, lies 46 meV per atom below the crystal.", "Only some starts reach its moments, and DFT often gives such a metal moments that the real one lacks, so this one's may not be real.", "Against the structure on which the magnetic orders were first compared, the lowest one's relaxation strains the crystal by up to 2.5% and shifts atoms by up to 0.07 Å."]}, "run_times": {"this_property": ["Our DFT code, r²SCAN single point with band energies, 8 runs (12 atoms, 225 k-points, spin-polarised): from 59 s (bands at 148 k-points) to 3.5 min (bands at 320 k-points) on 16 vCPUs, summing to 18 min.", "BoltzTraP2, band interpolation and Boltzmann transport, 4 runs (12 atoms): from 3 s (16 bands, 148 irreducible k-points) to 9 s (16 bands, 1,130 irreducible k-points) on 4 vCPUs (AMD EPYC), summing to 21 s.", "Together these used 4.9 vCPU-hours."]}}